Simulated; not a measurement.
{"formula": "NaSCN·2H2O", "space_group": "C2/c", "property": "Seebeck coefficient against doping and temperature", "of": {"carriers": "electrons"}, "method": {"name": "Boltzmann equation at a constant relaxation time, on HSE06's bands with spin–orbit coupling, as our own script fitted them to its levels and r²SCAN's", "program": "The DFT code and BoltzTraP2 26.3.1", "known_error": "In our only tests with gaps over 1 eV in r²SCAN, on three oxides and TiCoSb, whose gaps reach 2.2 eV, it fell short of all 14 measured coefficients, typically by a third."}, "notes": ["BoltzTraP2 interpolated the bands from 89 k-points that symmetry leaves distinct, and misses further points near the edges by about 2 meV.", "Each mass is that of one parabolic band with as many electrons and the same conductivity or Seebeck coefficient.", "The values without an axis are for grains of all orientations side by side. In so low a symmetry the axes are the conductivity's principal ones, which are found anew at each doping and temperature.", "While one sign of carrier conducts, the coefficient depends on how the relaxation time changes with energy, and not on its length. The second set of values has scattering in proportion to the density of states, which in doped crystals missed measurements by more, nearly always falling short, and sometimes had the wrong sign.", "Doping only moves the Fermi level in the static crystal's bands, which is crude at 10²¹ per cm³. Phonon drag and polarons are left out, and whether the crystal can be so doped or so heated isn't calculated.", "The remaining notes are on the crystal's structure and ground state.", "The gap in r²SCAN+rVV10 is typically 20 to 30% too narrow, by our tests."], "caution": "Some of these results are doubtful; see the notes after them.", "structure": {"cell": {"a": 11.972, "b": 13.67, "c": 6.222, "beta": 110.73}, "sites": [["Na", "4e", 0, 0.0661, 0.25], ["Na", "4e", 0, 0.8033, 0.25], ["C", "8f", 0.2252, 0.0727, 0.7051], ["O", "8f", 0.1154, 0.1875, 0.1507], ["O", "8f", 0.1361, 0.3303, 0.7426], ["N", "8f", 0.1224, 0.0657, 0.6701], ["H", "8f", 0.1164, 0.255, 0.2019], ["H", "8f", 0.1238, 0.3776, 0.8492], ["H", "8f", 0.1243, 0.3676, 0.6026], ["H", "8f", 0.1996, 0.1756, 0.1743], ["S", "8f", 0.1312, 0.4204, 0.2418]], "relaxed_in": "r²SCAN+rVV10", "starting_structure": "a measured one from the Crystallography Open Database"}, "values": {"net_doping_per_cm3": [1e+18, 1e+19, 1e+20, 1e+21], "seebeck_coefficient_microvolt_per_K": {"300 K": [-439, -249, -94, -48], "600 K": [-543, -347, -169, -74], "900 K": [-620, -423, -236, -101]}, "seebeck_coefficient_with_scattering_by_density_of_states_microvolt_per_K": {"300 K": [-381, -196, -69, 89], "600 K": [-482, -287, -109, 61], "900 K": [-544, -346, -156, 18]}, "seebeck_coefficient_by_axis_microvolt_per_K": {"best conducting": {"300 K": [-440, -249, -93, -70], "600 K": [-540, -345, -177, -100], "900 K": [-641, -445, -263, -123]}, "second": {"300 K": [-444, -254, -103, -24], "600 K": [-561, -364, -175, -50], "900 K": [-614, -416, -224, -82]}, "third": {"300 K": [-434, -243, -86, -13], "600 K": [-527, -330, -148, -35], "900 K": [-592, -395, -206, -65]}}, "conductivity_over_relaxation_time_1e18_per_ohm_m_s": {"300 K": [0.042, 0.42, 4.2, 21], "600 K": [0.039, 0.39, 3.6, 18], "900 K": [0.028, 0.28, 2.6, 15]}, "conductivity_over_relaxation_time_by_axis_1e18_per_ohm_m_s": {"best conducting": {"300 K": [0.051, 0.51, 5.1, 34], "600 K": [0.046, 0.46, 4.3, 29], "900 K": [0.035, 0.35, 3.3, 24]}, "second": {"300 K": [0.038, 0.38, 4.1, 17], "600 K": [0.038, 0.38, 3.7, 15], "900 K": [0.029, 0.29, 2.6, 13]}, "third": {"300 K": [0.038, 0.37, 3.5, 11], "600 K": [0.032, 0.32, 2.8, 9.6], "900 K": [0.021, 0.21, 1.9, 8.0]}}, "fermi_level_above_the_conduction_band_bottom_eV": {"300 K": [-0.07, 0.0, 0.11, 0.32], "600 K": [-0.19, -0.07, 0.08, 0.28], "900 K": [-0.36, -0.18, 0.01, 0.24]}, "conductivity_mass_in_electron_masses": {"300 K": [0.67, 0.67, 0.67, 1.4], "600 K": [0.73, 0.73, 0.78, 1.6], "900 K": [0.99, 1.0, 1.1, 1.9]}, "seebeck_mass_in_electron_masses": {"300 K": [0.66, 0.67, 0.72, 1.6], "600 K": [0.74, 0.74, 0.78, 1.3], "900 K": [0.89, 0.89, 0.94, 1.2]}, "highest_power_factor_over_relaxation_time_1e10_W_per_m_K2_s": {"300 K": 4.7, "600 K": 11, "900 K": 17}, "doping_at_that_power_factor_per_cm3": {"300 K": 1e+21, "600 K": 2e+20, "900 K": 4e+20}, "seebeck_coefficient_at_that_power_factor_microvolt_per_K": {"300 K": -48, "600 K": -130, "900 K": -151}, "with_a_coefficient_of_at_least_100_microvolt_per_K": {"highest_power_factor_over_relaxation_time_1e10_W_per_m_K2_s": {"300 K": 3.9}, "doping_at_that_power_factor_per_cm3": {"300 K": 7e+19}, "seebeck_coefficient_at_that_power_factor_microvolt_per_K": {"300 K": -117}}, "gap_of_these_bands_eV": 5.3}, "ground_state": {"method": "r²SCAN+rVV10", "program": "dft", "energy_above_hull_meV_per_atom": 89, "magnetic_order": "none"}, "notes_on_the_results": {"notes": ["The bands are r²SCAN's, corrected by a fit to HSE06's own levels at 48 k-points. Near the edges the fit misses a point that is left out of it by about 8 meV, on average.", "The bands have a gap of 5.30 eV, against a gap of 4.60 eV in r²SCAN with spin–orbit coupling.", "Within 0.3 eV of their bottom, the conduction bands have minima at Γ (one valley) and at a point near k = (0.96, 0, −0.35) (2 valleys, 0.27 eV higher). Here k is in the reciprocal axes of the conventional cell. Valleys with a barrier of under 15 meV between them count as one.", "The highest power factor is sought among the dopings of 10¹⁷ to 10²¹ per cm³ that give the coefficient the carriers' own sign, and leave the Fermi level within 0.5 eV of the gap. At 300 K it is still rising at one of those limits. At 300 K its coefficient is under 100 μV/K in size, so the carriers' own conduction of heat would leave a poor thermoelectric."]}, "run_times": {"this_property": ["r²SCAN single point (40 atoms, 24 k-points): 14 s on 4 vCPUs (AMD EPYC).", "r²SCAN single point (40 atoms, 90 k-points): 12 s on 16 vCPUs (AMD EPYC).", "r²SCAN single point with band energies, 2 runs (40 atoms, 24 k-points): 8 s (bands at 27 k-points) and 16 s (bands at 71 k-points) on 16 vCPUs (AMD EPYC).", "r²SCAN+SOC single point with band energies, 5 runs (40 atoms, 24 k-points): from 23 s (bands at 6 k-points) to 3.3 min (bands at 88 k-points) on 16 vCPUs (Intel Xeon), summing to 5.5 min.", "Gaussian-process model of a hybrid's correction to the bands, 4 runs: 1 to 2 s each on 4 vCPUs (Intel Xeon), summing to 7 s.", "HSE06+SOC single point with band energies, 4 runs (40 atoms, 12 k-points, light settings): from 2.4 min (bands at 9 k-points) to 3.5 min (bands at 12 k-points) on 32 vCPUs (Intel Xeon), summing to 12 min.", "BoltzTraP2, band interpolation and Boltzmann transport (40 atoms, 14 bands, 89 irreducible k-points): 4 s on 4 vCPUs (Intel Xeon).", "BoltzTraP2, band interpolation and search for valleys (40 atoms, 14 bands, 89 irreducible k-points): 2 s on 4 vCPUs (Intel Xeon).", "Together these used 7.8 vCPU-hours."]}}